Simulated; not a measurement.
{"formula": "GaHfTe", "space_group": "P4/nmm", "property": "Bader charges", "method": {"name": "r²SCAN, with Bader's analysis of the density", "program": "our DFT code", "known_error": "In our tests on over 100 crystals, our DFT code's and VASP's mean charges of an element differed by 0.01 e in the median, and by about 0.3 e at most, in perchlorates, where our DFT code's match a calculation with all the electrons."}, "notes": ["A Bader charge is not an oxidation state: in a salt it's usually smaller, and in an alloy it also counts how the atoms share the space.", "Our own script averages the atoms' charges, and gives any maximum of the density on a bond between two like atoms of a non-metal or metalloid to those atoms.", "Electrons between the atoms, as in an electride, count as an atom's unless the density has a maximum there.", "The values leave out spin–orbit coupling."], "structure": {"origin_choice": 2, "cell": {"a": 3.838, "c": 8.732}, "sites": [["Ga", "2a", 0.75, 0.25, 0], ["Hf", "2c", 0.25, 0.25, 0.2526], ["Te", "2c", 0.25, 0.25, 0.6257]], "relaxed_in": "r²SCAN", "starting_structure": "a calculated one from the Alexandria database"}, "values": {"mean_charges_e": {"Ga": -0.55, "Hf": 1.51, "Te": -0.97}, "mean_basin_volumes_Å3": {"Ga": 20.0, "Hf": 15.2, "Te": 29.1}}, "ground_state": {"method": "r²SCAN", "program": "our DFT code", "energy_above_hull_meV_per_atom": 120, "magnetic_order": "none"}, "run_times": {"this_property": ["Our DFT code, r²SCAN single point with Bader charges (6 atoms, 648 k-points): 36 s on 4 vCPUs (Intel Xeon)."]}}